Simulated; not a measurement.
{"formula": "SrPdAuIn2", "space_group": "P4/nmm", "property": "electric field gradients and quadrupole couplings", "method": {"name": "r²SCAN", "program": "our DFT code", "known_error": "These runs use's own PAW data, which differ from the ground state's."}, "notes": ["The gradients are for atoms at rest. Vzz is the tensor's principal value of largest size. A coupling is the size of eQVzz/h, for the isotope's tabulated quadrupole moment Q (Stone, IAEA, INDC(NDS)-0833, 2021). A site's number counts its element's sites in the structure's order.", "Spin–orbit coupling is left out, which can move the gradients at and beside Au and In. In our tests it moved some heavy elements' by next to nothing, and Bi's in Bi₂Se₃ by over half."], "caution": "Some of these results are doubtful; see the notes after them.", "structure": {"origin_choice": 2, "cell": {"a": 4.658, "c": 11.18}, "sites": [["Sr", "2c", 0.25, 0.25, 0.2391], ["Pd", "2a", 0.75, 0.25, 0], ["Au", "2c", 0.25, 0.25, 0.6423], ["In", "2b", 0.75, 0.25, 0.5], ["In", "2c", 0.25, 0.25, 0.8857]], "relaxed_in": "r²SCAN", "starting_structure": "a calculated one from the Open Quantum Materials Database"}, "values": {"sites": {"Sr": {"Vzz_1e21_V_per_m2": 0.58, "asymmetry": 0.0, "isotope": "87Sr", "quadrupole_coupling_size_MHz": 4.27, "highest_NQR_line_MHz": 0.712}, "Pd": {"Vzz_1e21_V_per_m2": 5.72, "asymmetry": 0.0, "isotope": "105Pd", "quadrupole_coupling_size_MHz": 91.3, "highest_NQR_line_MHz": 27.4}, "Au": {"Vzz_1e21_V_per_m2": -2.66, "asymmetry": 0.0, "Vzz_axis": "along c (towards a neighbouring In)", "isotope": "197Au", "quadrupole_coupling_size_MHz": 35.2, "highest_NQR_line_MHz": 17.6}, "In1": {"Vzz_1e21_V_per_m2": -4.61, "asymmetry": 0.0, "isotope": "115In", "quadrupole_coupling_size_MHz": 86.0, "highest_NQR_line_MHz": 14.3}, "In2": {"Vzz_1e21_V_per_m2": -3.39, "asymmetry": 0.0, "isotope": "115In", "quadrupole_coupling_size_MHz": 63.3, "highest_NQR_line_MHz": 10.5}}}, "ground_state": {"method": "r²SCAN", "program": "our DFT code", "energy_above_hull_meV_per_atom": 21, "magnetic_order": "none"}, "notes_on_the_results": {"notes": ["At Au, a coarser mesh of k-points changes the gradient by 20%.", "By Löwdin's projections in our DFT code, Au's d orbitals hold 9.63 electrons, and dxy + dx²−y² − (dxz + dyz)/2 − dz² is 0.00, with z along the axis of Vzz. These counts move charge from anions to cations, so they compare only between sites with like neighbours, and to about 0.03 electron. A positive imbalance makes Vzz more positive, but uneven p orbitals, which aren't counted, often outweigh it.", "The gradient at Pd is what is left of large parts that cancel. In our repeats of gradients over 0.3 × 10²¹ V/m² that passed our other checks, our DFT code's and VASP's sizes differed by over a quarter at 3 of 36 sites of Pd.", "The gradient at Au is less sure than the known error says. Those of linear gold(I) were 11 to 38% too small, and those of square-planar gold(III) up to 1.9 mm/s off, most of all where the measured one is near zero.", "At Sr, Pd, In1 and In2, a coarser mesh of k-points may change the gradient by up to a quarter, or by 0.04 × 10²¹ V/m² where it is small."]}, "run_times": {"this_property": ["Our DFT code, r²SCAN single point with electric field gradients (10 atoms, 1,620 k-points): 2.0 min on 4 vCPUs (Intel Xeon).", "Our DFT code, r²SCAN single point with electric field gradients on a coarser k-mesh as a check (10 atoms, 768 k-points): 34 s on 4 vCPUs (Intel Xeon).", "Our DFT code, r²SCAN single point (10 atoms, 384 k-points): 29 s on 4 vCPUs (AMD EPYC).", "Together these used 12 vCPU-minutes."]}}